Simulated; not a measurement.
{"material": "amorphous Co₈₁B₁₄W₅", "nominal_atomic_percent": {"B": 14.0, "Co": 81.0, "W": 5.0}, "how_its_cells_were_made": "The learned potential PET-OMat-S 1.0 cooled 4 melts of about 100 atoms (starting temperature 2500 to 2800 K) at 70 to 76 K/ps, with its pressure corrected to DFT's, to 45% of their starting temperature, and then to 300 K in a few ps. VASP, in r²SCAN at one k-point, with collinear spin from a ferromagnetic start, then relaxed each glass's atoms and volume at 0 K. So fast a quench leaves more disorder than a real glass has, and the composition may really crystallise or unmix.", "cell": "Number 3 of 4. One cell's values scatter about the glass's.", "atoms_in_the_cell": {"B": 14, "Co": 80, "W": 5}, "structure": {"method": "A learned potential's quench, relaxed in r²SCAN by VASP.", "cubic_cell_side_angstrom": 10.082, "positions_angstrom": {"B": [[0.94, 0.97, 0.83], [6.37, 0.13, 6.73], [3.33, 8.42, 1.12], [6.73, 2.53, 4.24], [9.31, 6.54, 9.13], [9.7, 5.06, 6.75], [8.78, 8.09, 1.35], [6.79, 0.6, 0.74], [9.77, 2.33, 5.6], [4.22, 5.75, 4.85], [3.37, 3.82, 1.85], [5.29, 9.04, 4.03], [0.49, 6.23, 3.11], [8.82, 3.72, 9.32]], "Co": [[7.79, 6.49, 0.29], [7.04, 2.93, 8.15], [0.63, 9.03, 7.08], [9.58, 2.1, 1.99], [6.94, 8.67, 0.75], [9.66, 6.0, 4.93], [6.12, 6.18, 4.28], [5.75, 10.08, 2.38], [9.78, 0.06, 5.04], [2.15, 9.94, 5.2], [5.26, 3.98, 4.61], [8.66, 1.94, 4.01], [5.0, 6.67, 6.72], [7.12, 8.1, 3.14], [3.01, 3.53, 3.86], [2.11, 5.77, 4.44], [1.04, 1.46, 6.87], [7.65, 4.11, 3.03], [1.13, 7.88, 5.01], [0.41, 5.02, 8.87], [9.15, 0.14, 0.65], [4.15, 1.84, 1.75], [3.81, 7.72, 4.66], [6.89, 0.29, 4.61], [2.58, 6.57, 0.65], [1.81, 2.51, 1.9], [8.47, 6.16, 2.68], [1.05, 3.88, 5.68], [8.08, 2.08, 0.1], [9.51, 4.29, 1.12], [9.86, 8.14, 3.05], [3.98, 5.68, 2.8], [4.55, 10.03, 5.68], [9.18, 0.9, 8.33], [0.89, 0.14, 2.8], [7.02, 0.11, 8.86], [9.55, 3.18, 7.51], [7.04, 7.52, 8.23], [5.65, 2.26, 10.06], [8.42, 10.0, 2.78], [7.07, 4.17, 0.47], [4.87, 9.94, 0.09], [10.08, 4.07, 3.5], [4.52, 4.72, 0.45], [4.99, 1.15, 8.0], [6.28, 8.32, 5.66], [8.22, 9.23, 6.96], [5.91, 2.16, 6.11], [8.1, 1.44, 6.41], [1.92, 3.6, 7.83], [3.01, 8.66, 9.23], [2.26, 4.1, 0.05], [1.12, 7.41, 8.84], [2.7, 0.2, 1.11], [5.94, 4.55, 6.7], [9.41, 7.08, 7.18], [4.8, 7.89, 2.33], [5.93, 5.38, 8.81], [3.38, 4.69, 6.21], [1.04, 8.67, 0.89], [6.18, 5.98, 1.88], [8.11, 5.17, 8.16], [3.44, 9.82, 3.29], [4.39, 3.5, 8.23], [8.57, 8.1, 4.98], [1.22, 1.92, 4.24], [4.88, 1.66, 3.95], [6.96, 1.96, 2.23], [0.13, 6.56, 0.95], [1.07, 0.03, 9.09], [9.03, 8.49, 9.26], [2.91, 0.1, 7.45], [7.48, 6.34, 6.15], [0.45, 2.54, 9.68], [2.19, 7.66, 2.81], [1.72, 5.0, 2.17], [1.41, 6.11, 6.7], [2.96, 7.94, 6.83], [5.05, 8.86, 7.87], [5.4, 3.71, 2.35]], "W": [[3.32, 2.25, 6.09], [5.02, 7.29, 9.92], [3.22, 5.83, 8.47], [8.09, 3.95, 5.53], [2.92, 1.75, 9.32]]}}, "density": {"method": "The volume that VASP's r²SCAN gave after the learned potential's quench.", "known_error": "Against 31 measured amorphous metals it was 3% high on average, and its root-mean-square error in a change was 9%.", "g_per_cm3": 9.37}}